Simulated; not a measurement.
{"conductor": "Os (hcp)", "space_group": "P6_3/mmc (194)", "shape": "a free-standing wire along [10-10]", "atoms_in_the_bare_cut's_repeat": "Os92", "nominal_diameter_nm_at_r²SCAN's_lattice": 1.86, "series": ["The wires of Os (hcp) along [10-10]"], "about": "The ballistic conductance counts the channels that are open along the current, with the atoms at rest. It's the most that this perfect periodic structure could pass, with ideal contacts, and isn't a resistivity: a real line conducts far less once it's longer than a mean free path, and roughness can scatter its surface's states most.", "method": "Plane-wave PAW DFT in VASP, in PBEsol and RPBE, at 450 eV, with the datasets Os, about 11 Å of vacuum and no dipole correction. The structure is r²SCAN's, and in PBEsol and RPBE it's scaled evenly to that method's own bulk volume, without being relaxed again. The self-consistent run, which gives the work function, has a Gaussian smearing of 0.06 eV, and k-points that span 60 Å or more. In its fixed potential we took the bands and their slopes at 14 k-points in PBEsol. Our own script then continued each level linearly across its cell of that mesh, found the chemical potential at 300 K, and averaged the number of open channels over the electrons' energies. The bulk's values are calculated likewise, along the same direction. The nominal diameter and cross-section are those of a cylinder that holds the conductor's atoms at the bulk's mean volume for an atom. The excess energy is at 0 K, over as much of the bulk crystal as its atoms make. 1 fΩ m² is 10⁻¹⁵ Ω m², and one quantum is 77.5 µS.", "structure_found_by": "Of the round cuts of about this diameter through the crystal, we took the one that breaks the fewest bonds for its girth, by a count of bonds and not by DFT. It keeps r²SCAN's bulk lattice along its axis, in the shortest repeat. PBEsol relaxed all its atoms, both as cut and from a shaken start with no symmetry. The shaken one ended no lower, to within 21 meV, so r²SCAN then relaxed the other. Longer repeats and other packings weren't searched, so it needn't be the lowest form, and a real wire might reconstruct or break up. r²SCAN's relaxation has 0.1 eV of smearing, and k-points that span 40 Å or more. With those it also tried a start with parallel moments and one with mixed signs. The cell is 0.003 eV lower with moments, so it was relaxed again with them, and the other methods start from those. Each method's final run also started from larger moments, whose state is taken, with no further relaxation, if it's over 3 meV lower. Another magnetic order may be lower still.", "tests": "Our sums gave free electrons' exact conductance within 1% in one, two and three dimensions, but they can miscount at a node or a small gap, usually upwards, unless the mesh there is very fine. Several metals' bulk conductances are within about 1% of those that a second code, our DFT code, gave by another method, and CoSi's and CuAl2's within 3%. A finer mesh moved most tested bulks' by at most about 1%. In six wires, of Cu, Ru, Mo, NiAl, CoSi and NbAs, a cutoff of 600 eV, 5 Å more vacuum or denser k-points in the self-consistent run moved r²SCAN's conductance by at most 1.3%, its excess energy by 0.2% and its work function by 0.09 eV (2%). Two other settings matter more. ", "lab_check": "The conductance hasn't been checked against measurements. The work functions missed our check, on 24 clean faces of ten elements, in films of 1.5 nm or more, against Derry, Kern and Worth's recommended values (as arXiv:1902.07811 quotes them). On average r²SCAN's were 0.28 eV (5.9%) off, PBEsol's 0.20 eV (4.2%) and RPBE's 0.41 eV (8.7%), mostly too low, where our mark was 5%. Their changes between faces were 38 to 43% off, against a mark of 35%, though about 89% had the right sign.", "doubts": ["Some of these results are doubtful; see the notes after them."], "results": {"r²SCAN": {"no_result": "A run in r²SCAN gave no result, as it passed its time limit."}, "PBEsol": {"lengths_scaled_by": 0.9967, "ballistic_conductance_along": {"[10-10]": {"in_quanta_of_2e2_over_h": 13.9, "per_area_of_the_cross_section_per_fOhm_m2": 0.397, "the_bulk's_per_fOhm_m2": 1.14, "over_the_bulk's": 0.35, "conductivity_over_the_bulk's_if_all_states_had_one_lifetime": 0.0805}}, "density_of_states_at_the_chemical_potential_per_eV_and_atom_of_the_conductor": 0.891, "the_bulk's_density_of_states": 0.59, "work_function_eV": 4.98, "excess_energy_eV_per_atom": 0.785, "excess_energy_per_nominal_surface_J_m2": 4.2, "moments_in_the_atoms'_spheres_muB": "none"}, "RPBE": {"lengths_scaled_by": 1.0085, "ballistic_conductance_along": {"[10-10]": {"in_quanta_of_2e2_over_h": 14.1, "per_area_of_the_cross_section_per_fOhm_m2": 0.394, "the_bulk's_per_fOhm_m2": 1.12, "over_the_bulk's": 0.352, "conductivity_over_the_bulk's_if_all_states_had_one_lifetime": 0.083}}, "density_of_states_at_the_chemical_potential_per_eV_and_atom_of_the_conductor": 0.945, "the_bulk's_density_of_states": 0.629, "work_function_eV": 4.74, "excess_energy_eV_per_atom": 0.664, "excess_energy_per_nominal_surface_J_m2": 3.47, "moments_in_the_atoms'_spheres_muB": "none"}}, "agreement_on_the_conductance_per_area": {"[10-10]": {"range_across_methods_as_percent_of_their_mean": 1, "it_is": "below the bulk's in every method"}}, "inside_the_wire": {"about": "In r²SCAN.", "a_bond_joins_atoms_of_the_ideal_cut_within_A": 3.21, "percent_of_the_bulk's_bonds_lost": 14, "mean_change_in_a_bond's_length_percent": -0.9, "widest_distance_across_between_nuclei_A": 18.2, "percent_of_atoms_that_lost_a_bond": 46}, "structure_in_r²SCAN": {"repeat_A": [[4.7467, 0.0, 0.0]], "currents'_directions": {"[10-10]": [1.0, 0.0, 0.0]}, "atoms_A": [["Os", 3.159, 7.425, 11.785], ["Os", 1.588, 7.425, 13.936], ["Os", 0.787, 8.787, 11.787], ["Os", 3.959, 8.787, 13.934], ["Os", 0.787, 6.063, 11.787], ["Os", 3.959, 6.063, 13.934], ["Os", 3.161, 10.161, 11.802], ["Os", 1.586, 10.161, 13.919], ["Os", 3.161, 4.689, 11.802], ["Os", 1.586, 4.689, 13.919], ["Os", 1.582, 7.425, 9.627], ["Os", 3.165, 7.425, 16.094], ["Os", 3.95, 8.794, 9.625], ["Os", 3.95, 6.056, 9.625], ["Os", 0.796, 8.794, 16.096], ["Os", 0.796, 6.056, 16.096], ["Os", 1.583, 10.138, 9.631], ["Os", 1.583, 4.712, 9.631], ["Os", 3.164, 10.138, 16.09], ["Os", 3.164, 4.712, 16.09], ["Os", 0.779, 11.519, 11.774], ["Os", 3.967, 11.519, 13.947], ["Os", 3.967, 3.331, 13.947], ["Os", 0.779, 3.331, 11.774], ["Os", 3.936, 11.53, 9.637], ["Os", 0.81, 11.53, 16.084], ["Os", 3.936, 3.32, 9.637], ["Os", 0.81, 3.32, 16.084], ["Os", 3.15, 7.425, 7.459], ["Os", 1.596, 7.425, 18.262], ["Os", 0.785, 8.769, 7.468], ["Os", 0.785, 6.081, 7.468], ["Os", 3.961, 8.769, 18.253], ["Os", 3.961, 6.081, 18.253], ["Os", 3.173, 12.909, 11.8], ["Os", 1.574, 12.909, 13.921], ["Os", 1.574, 1.941, 13.921], ["Os", 3.173, 1.941, 11.8], ["Os", 3.158, 10.165, 7.463], ["Os", 3.158, 4.685, 7.463], ["Os", 1.589, 10.165, 18.258], ["Os", 1.589, 4.685, 18.258], ["Os", 1.602, 12.851, 9.623], ["Os", 3.145, 12.851, 16.098], ["Os", 1.602, 1.999, 9.623], ["Os", 3.145, 1.999, 16.098], ["Os", 0.755, 11.455, 7.481], ["Os", 0.755, 3.395, 7.481], ["Os", 3.992, 11.455, 18.24], ["Os", 3.992, 3.395, 18.24], ["Os", 0.702, 14.286, 11.733], ["Os", 4.045, 14.286, 13.988], ["Os", 4.045, 0.564, 13.988], ["Os", 0.702, 0.564, 11.733], ["Os", 1.589, 7.425, 5.369], ["Os", 3.158, 7.425, 20.352], ["Os", 3.915, 14.309, 9.591], ["Os", 0.832, 14.309, 16.13], ["Os", 3.915, 0.541, 9.591], ["Os", 0.832, 0.541, 16.13], ["Os", 3.946, 8.805, 5.382], ["Os", 3.946, 6.045, 5.382], ["Os", 0.801, 8.805, 20.339], ["Os", 0.801, 6.045, 20.339], ["Os", 3.198, 12.914, 7.463], ["Os", 3.198, 1.936, 7.463], ["Os", 1.549, 12.914, 18.258], ["Os", 1.549, 1.936, 18.258], ["Os", 1.59, 10.094, 5.387], ["Os", 1.59, 4.756, 5.387], ["Os", 3.157, 10.094, 20.333], ["Os", 3.157, 4.756, 20.334], ["Os", 3.067, 15.508, 11.763], ["Os", 1.679, 15.508, 13.958], ["Os", 1.679, -0.658, 13.958], ["Os", 3.067, -0.658, 11.763], ["Os", 3.933, 11.487, 5.395], ["Os", 3.933, 3.363, 5.395], ["Os", 0.813, 11.487, 20.326], ["Os", 0.813, 3.363, 20.326], ["Os", 0.803, 14.099, 7.595], ["Os", 3.943, 14.099, 18.126], ["Os", 0.803, 0.751, 7.595], ["Os", 3.943, 0.751, 18.126], ["Os", 1.565, 15.468, 9.678], ["Os", 3.182, 15.468, 16.043], ["Os", 1.565, -0.618, 9.678], ["Os", 3.182, -0.618, 16.043], ["Os", 1.599, 12.709, 5.468], ["Os", 1.599, 2.141, 5.468], ["Os", 3.148, 12.709, 20.253], ["Os", 3.148, 2.141, 20.253]], "their_moments_muB": [0.0, 0.0, 0.0, 0.0, 0.0, 0.0, 0.0, 0.0, 0.0, 0.0, 0.0, 0.0, 0.0, 0.0, 0.0, 0.0, 0.0, 0.0, 0.0, 0.0, 0.0, 0.0, 0.0, 0.0, 0.0, 0.0, 0.0, 0.0, 0.0, 0.0, 0.0, 0.0, 0.0, 0.0, 0.01, -0.01, 0.01, 0.0, 0.0, 0.0, 0.0, 0.0, 0.0, 0.0, 0.0, 0.0, 0.0, 0.0, 0.0, 0.0, -0.01, 0.01, -0.01, 0.0, 0.0, 0.0, 0.0, 0.0, 0.0, 0.0, 0.0, 0.0, 0.0, 0.0, 0.0, 0.0, 0.0, 0.0, 0.0, 0.0, 0.0, 0.0, 0.14, -0.14, 0.1, -0.09, -0.01, 0.0, 0.01, -0.01, -0.07, 0.06, 0.03, -0.05, 0.07, -0.07, -0.03, 0.06, 0.07, -0.03, -0.06, 0.05]}, "notes_on_the_results": {"doubts": ["It has moments in r²SCAN, unlike the bulk in these runs. r²SCAN tends to overestimate a metal's moments, so they may be too large or spurious.", "Its moments gain only 3 meV, on few k-points, and weren't checked on denser ones, which removed some such gains in other wires."]}, "run_times": ["r²SCAN relaxation of a bulk crystal, in VASP, 2 runs (2 atoms): 18 to 80 s each on 16 vCPUs (AMD EPYC, Intel Xeon).", "r²SCAN bands of a bulk crystal, in VASP (2 atoms): 145 s on 16 vCPUs (AMD EPYC).", "PBEsol relaxation of a bulk crystal, in VASP, 2 runs (2 atoms): 9 to 31 s each on 16 vCPUs (AMD EPYC, Intel Xeon).", "PBEsol bands of a bulk crystal, in VASP (2 atoms): 44 s on 16 vCPUs (Intel Xeon).", "RPBE relaxation of a bulk crystal, in VASP, 2 runs (2 atoms): 13 to 30 s each on 16 vCPUs (AMD EPYC, Intel Xeon).", "RPBE bands of a bulk crystal, in VASP (2 atoms): 77 s on 16 vCPUs (AMD EPYC).", "PBEsol relaxation of a wire, in VASP, 2 runs (92 atoms): 11,259 to 13,706 s each on 32 vCPUs (AMD EPYC).", "r²SCAN relaxation of a wire, in VASP, 2 runs (92 atoms): 13,528 to 15,303 s each on 32 vCPUs (AMD EPYC, Intel Xeon).", "r²SCAN single point of a wire, in VASP, 3 runs (92 atoms): 21,555 to 34,539 s each on 32 vCPUs (AMD EPYC, Intel Xeon).", "single point or bands in VASP, with no result as it passed its time limit, 2 runs: 60,004 s each on 32 vCPUs (AMD EPYC, Intel Xeon).", "r²SCAN single point of a bulk crystal, in VASP (2 atoms): 87 s on 16 vCPUs (AMD EPYC).", "PBEsol bands of a wire, in VASP (92 atoms): 27,726 s on 32 vCPUs (AMD EPYC).", "PBEsol single point of a wire, in VASP (92 atoms): 11,822 s on 32 vCPUs (Intel Xeon).", "PBEsol single point of a bulk crystal, in VASP (2 atoms): 47 s on 16 vCPUs (Intel Xeon).", "RPBE bands of a wire, in VASP (92 atoms): 31,868 s on 32 vCPUs (Intel Xeon).", "RPBE single point of a wire, in VASP (92 atoms): 9,855 s on 32 vCPUs (AMD EPYC).", "RPBE single point of a bulk crystal, in VASP (2 atoms): 27 s on 16 vCPUs (AMD EPYC)."]}